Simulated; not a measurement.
{"formula": "ZrIn3", "space_group": "I4/mmm", "property": "surface energy and work function", "of": {"face": "(1 0 1)", "terminations": ["In, with In at 0.98 Å and Zr at 1.95 Å beneath it as cut", "In, with Zr at 0.98 Å beneath it as cut"]}, "method": {"name": "r²SCAN on a slab", "program": "our DFT code", "known_error": "In our r²SCAN tests, work functions were 0.2 eV too low on average and up to 0.7 (37 faces of 16 crystals), and five elements' mean surface energies within 21% of measurement; compounds' are untested."}, "notes": ["The surface stress is rough: in our test on one face of a metal, it went from 0.8 to 1.9 N/m with the mesh and the thickness.", "The cut breaks 26.2 In–In (3.01 to 3.26 Å) and 17.5 Zr–In (3.01 to 3.26 Å) bonds per nm², for the two new faces together.", "The slab's two sides differ, so its energy and stress are their means, and any pair of numbers is in the order of the terminations.", "The slab is bare and stoichiometric. A learned potential (PET-OMat) chose its cut and starting positions, from which r²SCAN relaxed it, with its middle held. A reconstruction may have been missed, and no other thickness was tried."], "caution": "The crystal's structure or ground state is in some doubt; see the notes after the results.", "structure": {"cell": {"a": 4.255, "c": 9.888}, "sites": [["Zr", "2a", 0, 0, 0], ["In", "2b", 0, 0, 0.5], ["In", "4d", 0, 0.5, 0.25]], "relaxed_in": "r²SCAN", "starting_structure": "a calculated one from the Materials Project", "slab": {"atoms": 16, "thickness_A": 15.6, "surface_cell": {"a": 4.26, "b": 5.79, "gamma": 111.6}}}, "values": {"mean_surface_energy_J_per_m2": 1.19, "work_function_eV": [4.17, 4.1], "mean_tensile_surface_stress_averaged_over_directions_N_per_m": 1.2, "outer_atoms_move_out_from_slab_middle_A": [{"In": -0.11}, {"In": -0.02}]}, "ground_state": {"method": "r²SCAN", "program": "our DFT code", "energy_above_hull_meV_per_atom": 0, "magnetic_order": "none"}, "notes_on_the_results": {"notes": ["Another cut of this face gives 1.08 J/m².", "The remaining notes are on the crystal's structure and ground state.", "Only estimates put some other structures of this formula higher, so one may still be lower. They rest partly on a stored DFT result in ABINIT's r²SCAN, shifted by a fit to the scale of our DFT code's r²SCAN, and partly on a structure that a learned potential relaxed, and DFT didn't."]}, "run_times": {"this_property": ["The learned potential PET-OMat, first guess at the structure, which DFT may not use (4 atoms): 8 s on 4 vCPUs (AMD EPYC).", "The learned potential PET-OMat, screening and relaxations of candidate slabs, 3 runs (at most 112 atoms): from 32 s (1 face) to 1.9 min (12 faces) on 16 vCPUs, summing to 3.0 min.", "Our DFT code, r²SCAN relaxation in a fixed cell, 4 runs (cell with vacuum): from 14 s (12 atoms, 81 k-points, 5 steps) to 50 s (32 atoms, 35 k-points, 5 steps) on 16 vCPUs (AMD EPYC), summing to 2.3 min.", "Our DFT code, r²SCAN single point, 4 runs: from 28 s (8 atoms, 1,190 k-points) to 55 s (32 atoms, 70 k-points, cell with vacuum) on 16 vCPUs (AMD EPYC), summing to 2.7 min.", "Our DFT code, r²SCAN single point, 4 runs: from 26 s (12 atoms, 169 k-points, cell with vacuum) to 56 s (4 atoms, 2,340 k-points) on 4 vCPUs (AMD EPYC), summing to 2.5 min.", "Together these used 2.3 vCPU-hours.", "These runs were for 4 cuts of its faces together."]}}